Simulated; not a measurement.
{"formula": "GdCo3P2", "space_group": "Pmmn", "property": "Mössbauer parameters", "of": {"nucleus": "155Gd"}, "method": {"name": "r²SCAN", "program": "dft", "known_error": "In our tests its isomer shifts missed 17 measured ones by 0.02 mm/s on average, of a range of 0.7."}, "notes": ["The parameters are for atoms at rest. Velocities are for the γ ray of 86.5 keV. The coupling is eQVzz, for the ground level's tabulated quadrupole moment Q of +1270 mb (Stone, IAEA, INDC(NDS)-0833, 2021). A site's number counts its element's sites in the structure's order.", "The isomer shift is against a source in SmPd₃, from the density at the nucleus by a straight line that is fitted to the measured shifts of 17 sites. Thirteen of those sites are in closely related silicides, and none is in an oxide. In our tests on three metals, Vzz was 0.4 to 1.6 times the measured one.", "Spin–orbit coupling is left out, which can move the gradients at and beside Gd. In our tests it moved some heavy elements' by next to nothing, and Bi's in Bi₂Se₃ by over half.", "The gradients are those of the magnetic state, whose order, uneven filling of the orbitals or slight distortion can give a site a gradient or an asymmetry that the structure's symmetry forbids.", "Where the asymmetry is near 1, the signs and Vzz's axis say little.", "The remaining notes are on the crystal's structure and ground state.", "r²SCAN puts the magnetic metals Cr, Fe and Co too low in energy beside many of their compounds, so one that has been made can seem unstable, most of all where that element is among its competing phases.", "r²SCAN can give a metal moments that are too large, or that the real one lacks, and can choose the wrong order."], "caution": "The crystal's structure or ground state is in some doubt; see the notes after the results.", "values": {"sites": {"Gd1": {"isomer_shift_mm_per_s": 0.52, "quadrupole_coupling_mm_per_s": -0.82, "Vzz_1e21_V_per_m2": -1.87, "asymmetry": 0.83, "Vzz_axis": "along a"}, "Gd2": {"isomer_shift_mm_per_s": 0.47, "quadrupole_coupling_mm_per_s": 1.63, "Vzz_1e21_V_per_m2": 3.71, "asymmetry": 0.75, "Vzz_axis": "at 46° to its shortest bond (to P)"}}, "mean_isomer_shift_mm_per_s": 0.49}, "structure": {"origin_choice": 2, "cell": {"a": 3.712, "b": 10.449, "c": 12.169}, "sites": [["Gd", "2a", 0.25, 0.25, 0.0219], ["Gd", "4e", 0.25, 0.0674, 0.2935], ["Co", "2a", 0.25, 0.25, 0.4874], ["Co", "2b", 0.25, 0.75, 0.3462], ["Co", "2b", 0.25, 0.75, 0.7966], ["Co", "4e", 0.25, 0.1314, 0.7885], ["Co", "4e", 0.25, 0.5476, 0.0701], ["Co", "4e", 0.25, 0.5833, 0.5047], ["P", "2b", 0.25, 0.75, 0.1588], ["P", "2b", 0.25, 0.75, 0.6167], ["P", "4e", 0.25, 0.0965, 0.6054], ["P", "4e", 0.25, 0.5577, 0.8856]], "relaxed_in": "r²SCAN", "starting_structure": "a calculated one from the Open Quantum Materials Database"}, "ground_state": {"method": "r²SCAN", "program": "dft", "energy_above_hull_meV_per_atom": 8, "magnetic_order": "ferrimagnetic", "kind_of_order_is_decided_in_this_method": false}, "notes_on_the_results": {"notes": ["No hyperfine field is given, since in our tests at Eu and Gd its contact part was 3 to 8 times the whole measured field.", "The remaining notes are on the crystal's structure and ground state.", "The magnetic order is undecided, since the lowest states are too close to rank with confidence."]}, "run_times": {"this_property": ["r²SCAN single point with electric field gradients (36 atoms, 240 k-points, spin-polarised): 7.3 min on 32 vCPUs (Intel Xeon).", "r²SCAN single point with electric field gradients (36 atoms, 126 k-points, spin-polarised): 5.8 min on 16 vCPUs (Intel Xeon).", "r²SCAN single point with electric field gradients, with its SCF unconverged (36 atoms, 126 k-points, spin-polarised): 13 min on 16 vCPUs (Intel Xeon).", "Together these used 8.9 vCPU-hours."]}}